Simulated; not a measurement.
{"formula": "Tl3InBr4", "space_group": "I4/mmm", "property": "effective masses", "method": {"name": "r²SCAN+rVV10 without spin–orbit coupling or phonons, as the bare bands' conductivity masses, averaged over each edge's carriers at 300 K", "program": "The DFT code and BoltzTraP2 26.3.1", "known_error": "Without spin–orbit coupling, masses in compounds of Tl, Pb, Bi, Po or At can be far off, and in our tests on two lead chalcogenides were about four times the measured ones or more."}, "notes": ["A carrier's mass is the harmonic mean over directions.", "The distance to the next band is the least at one k-point, among the states within 0.1 eV of the edge.", "Spin–orbit coupling on its heavy atoms can change the masses markedly.", "Coordinates of k are in the reciprocal axes of the conventional cell.", "The remaining notes are on the crystal's structure and ground state.", "Without spin–orbit coupling, the gap in r²SCAN+rVV10 of a halide of Tl or Pb is typically about 10% too narrow.", "With spin–orbit coupling a gap in r²SCAN+rVV10 is usually too narrow, so it needn't be nearer the real one than the gap without."], "structure": {"cell": {"a": 6.59, "c": 13.178}, "sites": [["Tl", "2a", 0, 0, 0], ["Tl", "4d", 0, 0.5, 0.25], ["In", "2b", 0, 0, 0.5], ["Br", "4c", 0, 0.5, 0], ["Br", "4e", 0, 0, 0.2512]], "relaxed_in": "r²SCAN+rVV10", "starting_structure": "a calculated one from the Alexandria database"}, "values": {"electron_mass_mₑ": 0.31, "electron_masses_by_direction_mₑ": {"in the ab plane": 0.31, "along c": 0.32}, "electron_density_of_states_mass_mₑ": 0.62, "effective_density_of_conduction_states_at_300_K_per_cm3": 1.2e+19, "conduction_bottom_at": "zone-boundary point k = (0.5, 0.5, 0)", "distance_to_the_next_conduction_band_eV": 0.01, "hole_mass_mₑ": 0.36, "hole_masses_by_direction_mₑ": {"in the ab plane": 0.32, "along c": 0.51}, "hole_density_of_states_mass_mₑ": 0.55, "effective_density_of_valence_states_at_300_K_per_cm3": 1e+19, "valence_top_at": "zone-boundary point k = (0.5, 0.5, 0)", "distance_to_the_next_valence_band_eV": 0.66}, "ground_state": {"method": "r²SCAN+rVV10", "program": "dft", "energy_above_hull_meV_per_atom": 44, "magnetic_order": "none"}, "run_times": {"this_property": ["r²SCAN+rVV10 single point with band energies (8 atoms, 32 k-points, bands at 27 k-points): 5 s on 4 vCPUs (AMD EPYC).", "r²SCAN+rVV10 single point with band energies, 5 runs (8 atoms, 32 k-points): from 6 s (bands at 91 k-points) to 15 s (bands at 320 k-points) on 16 vCPUs, summing to 49 s.", "BoltzTraP2, band interpolation and Boltzmann transport (8 atoms, 4 bands, 262 irreducible k-points): 8 s on 4 vCPUs (AMD EPYC).", "Together these used 14 vCPU-minutes."]}}